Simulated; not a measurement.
{"material": "amorphous SiO₂/largely crystalline HfO₂ with an oxide layer of Ga, at 10.9×10¹⁴ cations/cm²", "family": "thinner and thicker dipole layers between amorphous silica and largely crystalline hafnia", "design": {"dopant": "Ga", "codopant": null, "share": 50, "cations": 12}, "added_cations_1e14_per_cm2": {"Ga": 10.88}, "method": "Learned potentials made this structure. NEP89 quenched the two films, and PET-MAD relaxed them, and then, with every mass set to 25 u, melted the middle of the stack at 5000 K, held it at 3200 K for 4.5 ps, cooled it to 1400 K in 9 ps and then to 100 K, and relaxed it. r²SCAN at 500 eV (PAW, Γ point, dipole correction) then relaxed it for up to 12 steps, towards 0.12 eV/Å. Atoms tagged 0 stayed where the potentials put them, and those tagged 2 moved as one body. The undoped stacks' and crystalline oxides' values were calculated beforehand in the DFT code, with the same PAW files. A threshold shift is the vacuum step of a blank, which is the same stack with a layer of HfO₂, less this stack's. The blank's layer has as many cations as this one. What HSE06 adds to the blank is taken from a blank with eight. No cell was tested for whether bonds still join the silica to the hafnia.", "check_against_measurements": "At this dose the method failed its check. With La, Al and Y, mean shifts from the blank were 0.37 V off, where predicting no shift gives 0.29, though the three came out in the measured order. From the stack with no layer, which wasn't the check's zero, they were 0.20 V off. The measured values were interpolated or scaled from other doses, and the other elements and quantities are unchecked at this one. No measured shift was compared for Ga.", "limits": "There is no silicon channel, gate metal or fixed charge, and the layer was put at the interface by hand. The potentials have no explicit long-range electrostatics. PET-MAD's energies favour large dipoles more than r²SCAN's do, so it probably exaggerates differences between layers. The slab's free faces can set its gap. The melt's height is fixed by an assumed volume for each oxide, which the added thickness mostly repeats.", "note": "This is one small glass. Its step scatters from glass to glass by 0.6 to 1.2 V, depending on the layer, so only the mean of many is a prediction. A state's shares are as the DFT code divides it among the atoms, and another division would give other shares.", "zero_of_the_shifts": "The blank only adds HfO₂ to HfO₂, which should shift nothing, yet its vacuum step lies 0.41 ± 0.05 V from that of the stack with no layer, for an unknown cause. So the zero of these shifts is unsure by about that much, and those from the blank were mostly more negative than the measured ones.", "threshold_shift_of_all_cells_V": {"mean": 0.132, "standard_error": 0.076, "cells": 128, "mean_from_the_stack_with_no_layer": 0.542}, "r2SCAN": {"vacuum_step_hafnia_less_silica_eV": -2.446, "slab_gap_eV": 3.427, "highest_filled_state_shares": {"O": 0.95, "Si": 0.0, "Hf": 0.01, "Ga": 0.05}, "lowest_empty_state_shares": {"O": 0.55, "Si": 0.02, "Hf": 0.1, "Ga": 0.33}, "threshold_shift_V": 0.921, "largest_force_left_eV_per_angstrom": 0.062, "dopants": {"Ga": {"effective_coordination_number": 4.22, "oxygen_bond_angstrom": 1.886, "share_of_its_oxygens_on_Si": 0.21, "share_of_its_oxygens_on_Hf": 0.67}}, "Si_O_Si_bridges": 44, "oxygens_on_one_Si": 8, "O_O_bonds": 0}, "structure_from_the_learned_potentials": {"cell_angstrom": [10.5, 10.5, 30.0], "elements": "O O Si Si O O O O O Si O O O Si Si Si O O Si O Si O O Si O Si O Si O O O O O O O Si Si O Si O Si Si Si O O O Si Si O Si O O O O Si O O Si O O O O O O Si O O O O O Si O Hf O O O O Hf Hf Hf O O O O O Hf O Hf O Hf O O O O Hf Hf O O Hf O O O Hf Hf Hf O O O O Hf O O Hf O O Hf Hf O O O O O O O O Hf O Hf O O O O Hf O O O Hf Hf O Hf O O Hf O O Ga O O O Ga O O O Ga O Ga Ga Ga O O Ga Ga O O Ga O O O Ga Ga Ga O O O", "tags": "010111000101001111101011001110110110000000100001010000011011101101010011221212221111212121112222121211121222112221121122122111121112122122211212111111111111111111111111111111", "positions_angstrom": [[4.548, 9.423, 6.532], [9.91, 3.485, 9.577], [1.286, 8.733, 9.141], [0.8, 2.697, 9.911], [6.826, 5.329, 15.375], [3.381, 0.655, 10.647], [8.358, 1.677, 8.702], [8.595, 7.397, 7.995], [8.01, 4.345, 7.807], [5.049, 6.218, 10.415], [7.079, 8.586, 6.042], [0.987, 1.67, 11.175], [4.397, 6.359, 8.919], [4.321, 5.8, 7.422], [5.657, 8.508, 12.201], [3.203, 9.549, 13.618], [8.886, 8.907, 10.297], [8.788, 0.946, 12.062], [8.84, 2.491, 12.758], [0.946, 1.65, 8.684], [9.31, 7.463, 9.514], [2.76, 8.645, 8.453], [5.899, 1.324, 9.934], [3.02, 4.176, 11.224], [8.089, 6.135, 5.816], [7.242, 4.876, 6.462], [6.962, 9.494, 12.049], [4.335, 1.788, 10.026], [4.266, 9.301, 12.434], [6.336, 0.711, 5.56], [5.46, 7.727, 10.791], [2.094, 2.874, 14.828], [6.229, 2.314, 7.599], [3.544, 8.743, 18.694], [6.376, 5.297, 10.732], [0.662, 1.818, 7.073], [0.393, 9.435, 6.466], [3.767, 2.085, 8.534], [6.037, 2.273, 6.002], [2.039, 2.406, 6.497], [8.977, 3.139, 8.271], [6.831, 1.205, 8.6], [1.936, 0.336, 11.303], [0.237, 0.528, 6.167], [6.647, 10.227, 7.979], [4.456, 2.57, 5.861], [3.451, 2.866, 7.116], [8.554, 9.736, 11.744], [1.895, 8.942, 6.024], [1.177, 3.862, 13.832], [9.952, 2.892, 6.988], [6.951, 3.549, 5.49], [3.434, 4.455, 7.398], [9.718, 8.455, 5.873], [8.378, 7.651, 6.408], [4.206, 3.077, 11.003], [1.918, 3.868, 10.054], [3.227, 8.516, 6.879], [9.512, 8.926, 12.747], [10.304, 3.089, 13.325], [2.039, 10.421, 12.872], [3.613, 6.975, 6.552], [3.767, 5.607, 11.222], [8.227, 3.653, 11.754], [6.135, 9.835, 6.481], [8.816, 6.146, 10.357], [0.512, 7.299, 9.317], [5.711, 7.472, 13.417], [0.296, 9.447, 8.079], [5.799, 5.492, 6.856], [7.887, 5.274, 11.419], [1.342, 9.56, 10.513], [1.472, 0.066, 22.98], [5.307, 8.821, 22.501], [9.211, 7.274, 20.134], [0.103, 0.07, 24.453], [1.215, 7.092, 20.805], [9.309, 1.816, 24.08], [1.471, 7.067, 22.979], [9.309, 8.815, 24.083], [6.13, 1.707, 18.699], [5.302, 7.927, 16.498], [1.654, 0.066, 16.863], [3.958, 10.469, 20.536], [5.352, 7.07, 24.459], [8.668, 1.207, 16.115], [8.164, 0.066, 24.509], [4.928, 5.303, 20.35], [2.584, 1.816, 22.696], [10.327, 5.478, 20.378], [8.634, 2.025, 19.457], [6.801, 0.15, 16.307], [0.104, 7.069, 24.454], [8.163, 3.567, 24.507], [4.056, 8.815, 24.084], [6.72, 7.067, 22.985], [3.479, 5.286, 18.863], [0.056, 5.322, 22.496], [2.587, 0.17, 18.937], [7.832, 1.817, 22.697], [0.067, 8.013, 15.749], [9.175, 10.339, 20.453], [7.362, 3.455, 18.821], [1.471, 3.567, 22.98], [5.126, 8.846, 20.255], [8.163, 7.066, 24.51], [5.352, 0.068, 24.458], [7.832, 5.318, 22.696], [4.198, 5.393, 16.002], [4.989, 1.819, 20.459], [7.834, 8.816, 22.697], [5.352, 3.568, 24.459], [4.056, 5.316, 24.085], [3.774, 3.659, 20.778], [0.808, 3.568, 20.771], [4.056, 1.815, 24.086], [10.429, 8.824, 20.423], [6.467, 6.972, 20.708], [0.057, 8.821, 22.497], [5.306, 5.321, 22.502], [3.953, 7.117, 20.488], [0.103, 3.568, 24.452], [2.911, 3.567, 24.507], [8.955, 10.202, 17.649], [3.514, 1.938, 19.127], [10.352, 1.608, 20.401], [6.378, 3.529, 20.73], [6.721, 0.066, 22.986], [6.462, 0.183, 20.881], [1.081, 1.74, 18.898], [0.892, 8.826, 18.669], [2.912, 0.066, 24.508], [2.422, 7.008, 18.966], [0.056, 1.821, 22.495], [2.585, 8.817, 22.693], [1.246, 0.022, 20.815], [9.308, 5.316, 24.082], [6.72, 3.567, 22.985], [5.305, 1.822, 22.501], [2.325, 3.607, 19.215], [6.029, 5.08, 18.55], [2.91, 7.066, 24.507], [3.616, 8.956, 16.394], [2.584, 5.317, 22.695], [7.816, 8.177, 15.174], [3.578, 3.746, 15.86], [3.898, 10.273, 14.875], [8.606, 4.914, 19.502], [4.091, 0.192, 17.422], [9.408, 8.81, 14.51], [10.171, 2.338, 16.53], [0.996, 5.368, 18.835], [2.484, 3.193, 17.225], [5.735, 6.055, 16.816], [7.575, 2.959, 16.867], [7.001, 8.781, 16.886], [5.46, 1.236, 16.925], [7.663, 6.641, 19.305], [2.386, 7.311, 16.912], [1.007, 5.301, 14.595], [6.82, 3.514, 15.264], [7.146, 6.738, 14.183], [7.934, 2.391, 14.204], [6.575, 9.249, 18.798], [1.386, 1.919, 16.407], [5.159, 2.68, 15.742], [2.206, 4.084, 12.604], [7.41, 7.019, 17.566], [7.676, 0.203, 19.352], [1.521, 6.898, 15.308], [0.106, 9.486, 16.982], [9.837, 10.46, 15.177], [2.631, 8.226, 14.472], [8.076, 5.978, 12.847]]}, "structure_after_r2SCAN": {"cell_angstrom": [10.5, 10.5, 30.0], "elements": "O O Si Si O O O O O Si O O O Si Si Si O O Si O Si O O Si O Si O Si O O O O O O O Si Si O Si O Si Si Si O O O Si Si O Si O O O O Si O O Si O O O O O O Si O O O O O Si O Hf O O O O Hf Hf Hf O O O O O Hf O Hf O Hf O O O O Hf Hf O O Hf O O O Hf Hf Hf O O O O Hf O O Hf O O Hf Hf O O O O O O O O Hf O Hf O O O O Hf O O O Hf Hf O Hf O O Hf O O Ga O O O Ga O O O Ga O Ga Ga Ga O O Ga Ga O O Ga O O O Ga Ga Ga O O O", "tags": "010111000101001111101011001110110110000000100001010000011011101101010011221212221111212121112222121211121222112221121122122111121112122122211212111111111111111111111111111111", "positions_angstrom": [[4.548, 9.423, 6.532], [9.919, 3.494, 9.569], [1.286, 8.733, 9.141], [0.817, 2.719, 9.884], [6.691, 5.168, 15.171], [3.391, 0.645, 10.636], [8.358, 1.677, 8.702], [8.595, 7.397, 7.995], [8.01, 4.345, 7.807], [5.059, 6.206, 10.389], [7.079, 8.586, 6.042], [1.015, 1.705, 11.157], [4.397, 6.359, 8.919], [4.321, 5.8, 7.422], [5.646, 8.475, 12.13], [3.171, 9.486, 13.517], [8.843, 8.89, 10.203], [8.766, 0.881, 11.899], [8.77, 2.41, 12.596], [0.946, 1.65, 8.684], [9.314, 7.442, 9.482], [2.76, 8.645, 8.453], [5.903, 1.328, 9.936], [3.02, 4.184, 11.176], [8.089, 6.135, 5.816], [7.242, 4.876, 6.462], [6.949, 9.462, 12.026], [4.339, 1.784, 10.017], [4.244, 9.249, 12.346], [6.336, 0.711, 5.56], [5.503, 7.715, 10.712], [1.979, 2.725, 14.63], [6.229, 2.314, 7.599], [3.41, 8.556, 18.5], [6.37, 5.263, 10.664], [0.662, 1.818, 7.073], [0.393, 9.435, 6.466], [3.767, 2.085, 8.534], [6.037, 2.273, 6.002], [2.039, 2.406, 6.497], [8.977, 3.139, 8.271], [6.831, 1.205, 8.6], [1.935, 0.353, 11.271], [0.237, 0.528, 6.167], [6.647, 10.227, 7.979], [4.456, 2.57, 5.861], [3.451, 2.866, 7.116], [8.528, 9.689, 11.639], [1.895, 8.942, 6.024], [1.081, 3.773, 13.685], [9.952, 2.892, 6.988], [6.951, 3.549, 5.49], [3.434, 4.455, 7.398], [9.718, 8.455, 5.873], [8.378, 7.651, 6.408], [4.198, 3.071, 11.002], [1.94, 3.89, 9.986], [3.227, 8.516, 6.879], [9.504, 8.856, 12.606], [10.212, 3.023, 13.172], [2.033, 10.428, 12.838], [3.613, 6.975, 6.552], [3.788, 5.603, 11.225], [8.163, 3.58, 11.613], [6.135, 9.835, 6.481], [8.825, 6.109, 10.301], [0.512, 7.299, 9.317], [5.662, 7.38, 13.295], [0.296, 9.447, 8.079], [5.799, 5.492, 6.856], [7.885, 5.216, 11.319], [1.321, 9.575, 10.503], [1.312, -0.118, 22.745], [5.147, 8.636, 22.266], [9.071, 7.098, 19.883], [-0.057, -0.115, 24.218], [1.06, 6.913, 20.581], [9.149, 1.631, 23.845], [1.311, 6.882, 22.744], [9.149, 8.63, 23.848], [5.974, 1.556, 18.455], [5.179, 7.753, 16.299], [1.564, -0.097, 16.662], [3.826, 10.278, 20.33], [5.192, 6.884, 24.224], [8.556, 1.078, 15.924], [8.004, -0.119, 24.274], [4.782, 5.112, 20.122], [2.424, 1.632, 22.462], [10.183, 5.295, 20.139], [8.478, 1.855, 19.25], [6.701, -0.006, 16.106], [-0.056, 6.884, 24.219], [8.003, 3.382, 24.272], [3.896, 8.63, 23.849], [6.56, 6.882, 22.75], [3.339, 5.101, 18.64], [-0.104, 5.137, 22.261], [2.438, -0.011, 18.753], [7.672, 1.632, 22.462], [-0.023, 7.875, 15.582], [9.027, 10.158, 20.251], [7.211, 3.282, 18.592], [1.311, 3.382, 22.744], [4.985, 8.663, 20.02], [8.003, 6.881, 24.275], [5.192, -0.117, 24.223], [7.672, 5.133, 22.461], [4.063, 5.219, 15.775], [4.855, 1.632, 20.223], [7.674, 8.631, 22.462], [5.192, 3.383, 24.224], [3.896, 5.131, 23.85], [3.624, 3.487, 20.56], [0.663, 3.385, 20.543], [3.896, 1.63, 23.851], [10.277, 8.646, 20.189], [6.33, 6.79, 20.485], [-0.103, 8.636, 22.262], [5.146, 5.136, 22.267], [3.814, 6.929, 20.27], [-0.057, 3.383, 24.217], [2.751, 3.382, 24.272], [8.847, 10.088, 17.483], [3.338, 1.749, 18.963], [10.202, 1.432, 20.162], [6.23, 3.349, 20.513], [6.561, -0.119, 22.751], [6.326, 0.004, 20.644], [0.92, 1.552, 18.661], [0.763, 8.67, 18.454], [2.752, -0.119, 24.273], [2.284, 6.819, 18.757], [-0.104, 1.636, 22.26], [2.425, 8.632, 22.458], [1.097, -0.157, 20.594], [9.148, 5.131, 23.846], [6.56, 3.382, 22.75], [5.145, 1.637, 22.266], [2.189, 3.431, 18.992], [5.885, 4.902, 18.325], [2.75, 6.881, 24.272], [3.503, 8.794, 16.25], [2.424, 5.132, 22.46], [7.74, 8.047, 15.018], [3.46, 3.57, 15.629], [3.894, 10.15, 14.791], [8.456, 4.732, 19.297], [4.005, 0.004, 17.304], [9.328, 8.669, 14.346], [10.066, 2.209, 16.322], [0.854, 5.19, 18.611], [2.406, 2.99, 17.021], [5.594, 5.878, 16.592], [7.464, 2.823, 16.65], [6.871, 8.61, 16.672], [5.307, 1.044, 16.657], [7.52, 6.456, 19.076], [2.285, 7.129, 16.726], [0.886, 5.176, 14.49], [6.695, 3.359, 15.046], [7.079, 6.6, 14.043], [7.846, 2.264, 14.015], [6.449, 9.063, 18.576], [1.271, 1.752, 16.195], [5.044, 2.511, 15.503], [2.158, 4.08, 12.524], [7.275, 6.836, 17.345], [7.556, 0.02, 19.111], [1.431, 6.782, 15.119], [-0.011, 9.36, 16.782], [9.742, 10.318, 15.027], [2.545, 8.153, 14.324], [8.097, 5.883, 12.762]]}, "run_times": ["melt and quench of 2 cells with the learned potential PET-MAD, 64 runs (174 atoms): 2,351 to 6,699 s each on 4 vCPUs (AMD EPYC, Intel Xeon).", "r²SCAN relaxation, 128 runs (174 atoms): 99 to 1,350 s each on 16 vCPUs (AMD EPYC, Intel Xeon).", "HSE06 single point, 4 runs (174 atoms): 418 to 975 s each on 16 vCPUs (AMD EPYC, Intel Xeon)."]}